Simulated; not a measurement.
{"formula": "CsNa2NbO4", "space_group": "I-42m", "property": "spin–orbit splittings at the band edges", "method": {"name": "r²SCAN with spin–orbit coupling", "program": "dft", "known_error": "In our tests on 11 semiconductors with no atom heavier than tellurium, r²SCAN's split-off energies were typically 5% under the measured ones (in Carrier and Wei, arXiv:cond-mat/0403409), while its gaps are usually too narrow, and its spin splittings have had only one test against measurement (Sakano et al., arXiv:1205.3005)."}, "notes": ["The bands, and so the gap, were made self-consistent with spin–orbit coupling, with no atom moved.", "The remaining notes are on the crystal's structure and ground state.", "In a wide-gap oxide of Ti, V, Nb, Ta, Mo or W, the gap in r²SCAN is typically 0 to 15% below the measured edge of absorption, by our tests."], "structure": {"cell": {"a": 6.006, "c": 7.944}, "sites": [["Cs", "2a", 0, 0, 0], ["Na", "4d", 0, 0.5, 0.25], ["Nb", "2b", 0, 0, 0.5], ["O", "8i", 0.1768, 0.1768, 0.3624]], "relaxed_in": "r²SCAN", "starting_structure": "a calculated one from the Alexandria database"}, "values": {"r²SCAN_gap_without_the_coupling_eV": 4.52, "r²SCAN_gap_with_the_coupling_eV": 4.49, "valence_top_at": "Γ", "conduction_bottom_at": "Γ", "valence_spin_splitting_meV": 0, "valence_spin_splitting_coefficient_α_eV_Å": "under 0.05", "conduction_spin_splitting_meV": 0, "conduction_spin_splitting_coefficient_α_eV_Å": "under 0.05"}, "ground_state": {"method": "r²SCAN", "program": "dft", "energy_above_hull_meV_per_atom": 44, "magnetic_order": "none"}, "notes_on_the_results": {"notes": ["Without the coupling, neither edge is a threefold level that lies clear of the other bands, so no split-off energy is given.", "Spins at the valence edge: the band's two branches lie within 1 meV of each other. Near Γ they have no splitting that is linear in k, or one with a coefficient under 0.05 eV Å. The fit gives about 0.008, which is too small to be resolved here.", "Spins at the conduction edge: the band's two branches lie within 1 meV of each other. Near Γ they have no splitting that is linear in k, or one with a coefficient under 0.05 eV Å. The fit gives about 0.006, which is too small to be resolved here."]}, "run_times": {"this_property": ["r²SCAN+SOC single point with band energies (8 atoms, 75 k-points, with a search for the band edges over many further k-points): 21 s on 16 vCPUs (Intel Xeon)."]}}